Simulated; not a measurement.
{"formula": "Zr3Cu4Zn4", "space_group": "C2/m", "property": "electric field gradients and quadrupole couplings", "method": {"name": "r²SCAN", "program": "dft", "known_error": "In our tests on 74 crystals, 83 quadrupole couplings of various elements lay typically 10% from the measured ones, and within 25% four times in five, though small ones can be far off."}, "notes": ["The gradients are for atoms at rest. Vzz is the tensor's principal value of largest size. A coupling is the size of eQVzz/h, for the isotope's tabulated quadrupole moment Q (Stone, IAEA, INDC(NDS)-0833, 2021). A site's number counts its element's sites in the structure's order."], "caution": "Some of these results are doubtful; see the notes after them.", "structure": {"cell": {"a": 9.58, "b": 4.291, "c": 8.356, "beta": 95.44}, "sites": [["Zr", "2a", 0, 0, 0], ["Zr", "4i", 0.1871, 0, 0.7128], ["Cu", "4i", 0.3744, 0, 0.4833], ["Cu", "4i", 0.4829, 0, 0.7696], ["Zn", "4i", 0.1206, 0, 0.3443], ["Zn", "4i", 0.3086, 0, 0.0411]], "relaxed_in": "r²SCAN", "starting_structure": "a calculated one from the Alexandria database"}, "values": {"sites": {"Zr1": {"Vzz_1e21_V_per_m2": -8.09, "asymmetry": 0.51, "isotope": "91Zr", "quadrupole_coupling_size_MHz": 34.4, "highest_NQR_line_MHz": 9.86}, "Zr2": {"Vzz_1e21_V_per_m2": -6.45, "asymmetry": 0.77, "isotope": "91Zr", "quadrupole_coupling_size_MHz": 27.4, "highest_NQR_line_MHz": 7.54}, "Cu1": {"Vzz_1e21_V_per_m2": 2.88, "asymmetry": 0.69, "Vzz_axis": "along b", "isotope": "63Cu", "quadrupole_coupling_size_MHz": 15.3, "highest_NQR_line_MHz": 8.25}, "Cu2": {"Vzz_1e21_V_per_m2": 1.86, "asymmetry": 0.39, "Vzz_axis": "at 70° to its shortest bond (to Zn)", "isotope": "63Cu", "quadrupole_coupling_size_MHz": 9.89, "highest_NQR_line_MHz": 5.06}, "Zn1": {"Vzz_1e21_V_per_m2": 5.84, "asymmetry": 0.2, "isotope": "67Zn", "quadrupole_coupling_size_MHz": 17.2, "highest_NQR_line_MHz": 5.13}, "Zn2": {"Vzz_1e21_V_per_m2": 6.27, "asymmetry": 0.24, "isotope": "67Zn", "quadrupole_coupling_size_MHz": 18.5, "highest_NQR_line_MHz": 5.49}}}, "ground_state": {"method": "r²SCAN", "program": "dft", "energy_above_hull_meV_per_atom": 77, "magnetic_order": "none"}, "notes_on_the_results": {"notes": ["By Löwdin's projections, Cu1's d orbitals hold 9.72 electrons, and dxy + dx²−y² − (dxz + dyz)/2 − dz² is 0.00, with z along the axis of Vzz; Cu2's d orbitals hold 9.70 electrons, and dxy + dx²−y² − (dxz + dyz)/2 − dz² is 0.00, with z along the axis of Vzz. These counts move charge from anions to cations, so they compare only between sites with like neighbours, and to about 0.03 electron. A positive imbalance makes Vzz more positive, but uneven p orbitals, which aren't counted, often outweigh it.", "At Zr1, Zr2, Zn1 and Zn2, a coarser mesh of k-points may change the gradient by up to a quarter, or by 0.04 × 10²¹ V/m² where it is small."]}, "run_times": {"this_property": ["r²SCAN single point with electric field gradients, 2 runs (11 atoms): 18 s (540 k-points) and 31 s (1,176 k-points) on 16 vCPUs (Intel Xeon).", "r²SCAN single point (11 atoms, 540 k-points): 27 s on 16 vCPUs (Intel Xeon).", "Together these used 20 vCPU-minutes."]}}